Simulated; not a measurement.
{"formula": "CaYMgAl", "space_group": "P4mm", "property": "optical response and colour of a metal", "method": {"name": "r²SCAN", "program": "dft", "known_error": "In our tests on 21 metals, its reflectance near 633 nm missed the measured one by 4 percentage points in the median, but by 19 to 28 in copper, TiN and AuAl₂, and in an earlier test by 38 in VN."}, "notes": ["The spectrum is that of independent particles, without local fields or spin–orbit coupling. The free electrons' damping isn't calculated, but taken as 0.1 eV. The transitions between bands are smeared by 0.1 eV, and their lifetimes, which would smooth peaks and dips, are left out.", "A reflectance is a flat surface's at normal incidence, and the colour is that of its mirror reflection in daylight. They and ε are means over polarisations. The film is free-standing and has that mean ε, and the sunlight is AM1.5G. The sphere is far smaller than the wavelength, and a value for a range is a mean over photon energy. The dip is the lowest clear local minimum from 390 to 750 nm, and its place is only rough.", "The lowest plasmon is taken as the first energy at which ε₁ rises through zero with an ε₂ under 2, or under 5 if that zero is sharp. The strongest peak of energy loss can lie far higher. Over 8 eV ε₁ often grazes zero, so the plasmon can be many eV wide, and another zero could have counted. Its energy hasn't been tested against measurement."], "values": {"unscreened_plasma_energy_of_free_electrons_eV": 3.25, "polarisation_of_plasmon_and_onset": "none, as they are those of the mean ε", "lowest_plasmon_eV": 11.76, "interband_onset_eV": null, "reflectance_percent": {"450 nm": 53, "550 nm": 54, "633 nm": 57, "650 nm": 57}, "permittivity_at_633_nm": {"ε1": -4.6, "ε2": 16}, "dip_in_reflectance": {"wavelength_nm": 440, "reflectance_percent": 53}, "interband_ε2": {"0.5 eV": 52, "0.75 eV": 38, "1 eV": 32, "1.25 eV": 30, "1.5 eV": 22, "2 eV": 16, "3 eV": 11, "5 eV": 3.7}, "plasmonic_quality_−ε1/ε2_at_633_nm": 0.28, "colour_CIELAB": {"L*": 79, "a*": 1, "b*": 1, "C*": 1}, "sunlight_absorbed_by_an_opaque_piece_percent": 40, "daylight_through_a_10_nm_film_percent": 29, "width_of_hyperbolic_range_eV": 0.0, "absorption_of_a_small_sphere_in_water_um2_per_um3": {"400 to 700 nm": 20, "700 to 1350 nm": 5.9}, "mean_interband_ε2_from_800_to_2500_nm": 34}, "structure": {"cell": {"a": 3.727, "c": 7.7}, "sites": [["Ca", "1a", 0, 0, 0], ["Y", "1a", 0, 0, 0.4676], ["Mg", "1b", 0.5, 0.5, 0.7259], ["Al", "1b", 0.5, 0.5, 0.2456]], "relaxed_in": "r²SCAN", "starting_structure": "a calculated one from the Alexandria database"}, "ground_state": {"method": "r²SCAN", "program": "dft", "energy_above_hull_meV_per_atom": 74, "magnetic_order": "none"}, "notes_on_the_results": {"notes": ["The free electrons' plasma energy is 3.25 eV (3.2 across c and 3.3 along c). The mean ε₁ first rises through zero at 0.99 eV, but with an ε₂ of 33 that is too damped to count as a plasmon. The lowest zero that is sharp, or has little loss, is the plasmon at 11.76 eV.", "The mean ε₂ of the transitions between bands is already over 1 at 0.3 eV, the lowest energy that is looked at, so no onset is given. A clear window, in which it stays under 1 just above the plasmon, is looked for only where the plasmon lies under 5 eV.", "At 633 nm, depending on the polarisation, it reflects 59% across c and 52% along c, a contrast of 7 points.", "The absorption of a small sphere of it in water has no strong, clear peak between 0.5 and 5 eV, but rises to 126 μm² per μm³ by 5 eV. The sphere's plasmon needs ε₁ near −3.5 and a small ε₂.", "From 0.94 eV to 1.12 eV, ε₁ is negative for one polarisation and positive for another, and that is the widest of several such stretches. But to count as hyperbolic it has to be larger in size than ε₂ in both, and no such range is 0.05 eV wide. Within that stretch it comes nearest at 1.04 eV, where ε is 3.1 + 37i across c and −4.3 + 30i along c."]}, "run_times": {"this_property": ["r²SCAN single point with independent-particle optics (4 atoms, 512 k-points, 58 bands, k·p interpolation between the k-points): 52 s on 4 vCPUs (Intel Xeon)."]}}